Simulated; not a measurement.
{"formula": "La5RuAg4", "space_group": "P4/mmm", "property": "relaxed structure and formation energy", "method": {"name": "r²SCAN", "program": "dft", "known_error": "On alloys and other crystals with few anions or none in our tests, it missed measured formation enthalpies by 0.05 eV per atom and volumes by 1.5% on average. Its competing phases and elements may have used any of our builds. Put on one zero, their energies agreed within 0.13 meV per atom in nine of ten, but about one magnetic run in fifty ended in another state."}, "notes": ["A learned potential took the relaxation's first steps, and DFT finished it. No distortion of lower symmetry was looked for, except any that an order of spins or orbitals brings, so the crystal may be unstable against one.", "The hull is built from a list of measured and predicted phases of these elements, in the same method. Most of those were relaxed by a learned potential and then loosely by DFT, which in a few left the potential's cell as it was.", "In our tests the cohesive energies of 22 transition metals missed by 0.4 eV per atom on average, and a compound carries its elements' errors in proportion.", "The states at the Fermi level are averaged over about 0.1 eV.", "A label such as La1 counts that element's sites, in the structure's order.", "The formation energy is relative to double hcp La, hcp Ru and fcc Ag.", "Our list of phases has no other structure of this formula, so none was compared.", "The calculation leaves out spin–orbit coupling, which is strong on Ru, and can change or remove the moments, and with them the order and any gap."], "caution": "Some of these results are doubtful; see the notes after them.", "structure": {"cell": {"a": 3.687, "c": 19.564}, "sites": [["La", "1a", 0, 0, 0], ["La", "2g", 0, 0, 0.2046], ["La", "2g", 0, 0, 0.4141], ["Ru", "1d", 0.5, 0.5, 0.5], ["Ag", "2h", 0.5, 0.5, 0.1025], ["Ag", "2h", 0.5, 0.5, 0.3055]], "relaxed_in": "r²SCAN", "before_relaxation": {"source": "a calculated one from the Alexandria database", "space_group": "P4/mmm", "cell": {"a": 3.689, "c": 19.696}, "sites": [["La", "1a", 0, 0, 0], ["La", "2g", 0, 0, 0.2049], ["La", "2g", 0, 0, 0.4142], ["Ru", "1d", 0.5, 0.5, 0.5], ["Ag", "2h", 0.5, 0.5, 0.1027], ["Ag", "2h", 0.5, 0.5, 0.3055]]}}, "values": {"formation_energy_eV_per_atom": -0.242, "energy_above_hull_meV_per_atom": 59, "cohesive_energy_eV_per_atom": 3.98, "band_gap_eV": 0.0, "states_at_fermi_level_per_eV_per_atom": 0.81, "unenhanced_sommerfeld_coefficient_mJ_per_K2_per_mol_of_atoms": 1.9, "density_g_per_cm3": 7.66, "volume_Å3_per_atom": 26.6, "magnetic_order": "ferromagnetic", "kind_of_order_is_decided_in_this_method": false, "net_moment_μB_per_formula_unit": 0.38, "dimensions_of_bonding": 3, "is_polar": false, "nearest_neighbours_Å": {"La–Ru": 3.1, "La–Ag": 3.27}, "neighbours": {"La1": "8 Ag at 3.29 Å and 6 La (4 at 3.69 and 2 at 4.00 Å)", "La2": "8 Ag (4 at 3.27 and 4 at 3.28 Å) and 6 La (4 at 3.69, 1 at 4.00 and 1 at 4.10 Å)", "La3": "4 Ru at 3.10 Å, 5 La (1 at 3.36 and 4 at 3.69 Å) and 4 Ag at 3.36 Å", "Ru": "8 La at 3.10 Å, 4 Ru at 3.69 Å and 2 Ag at 3.81 Å", "Ag1": "8 La (4 at 3.28 and 4 at 3.29 Å) and 4 Ag at 3.69 Å", "Ag2": "8 La (4 at 3.27 and 4 at 3.36 Å), 4 Ag at 3.69 Å and 1 Ru at 3.81 Å"}, "lowest_mixture_of_other_formulas": [{"formula": "La3RuAg", "space_group": "Pnma", "share_of_atoms": 0.5, "formation_energy_eV_per_atom": -0.314, "structure_is_from": "Alexandria"}, {"formula": "LaAg2", "space_group": "Imma", "share_of_atoms": 0.3, "formation_energy_eV_per_atom": -0.3, "structure_is_from": "the Materials Project"}, {"formula": "LaAg", "space_group": "Pnma", "share_of_atoms": 0.2, "formation_energy_eV_per_atom": -0.268, "structure_is_by_analogy": true}], "energy_above_that_mixture_meV_per_atom": 59}, "notes_on_the_results": {"notes": ["The magnetic order is undecided, since the lowest states are too close to rank with confidence. DFT often gives a metal weak moments that the real one lacks, so this one's may not be real."]}, "run_times": {"relaxation_and_ground_state": ["The learned potential PET-MAD, first guess at the structure, which DFT may not use (10 atoms): 14 s on 4 vCPUs (AMD EPYC).", "r²SCAN single point, 6 runs (10 atoms): from 13 s (162 k-points, light settings) to 77 s (162 k-points, spin-polarised, light settings) on 4 vCPUs (AMD EPYC), summing to 5.0 min.", "r²SCAN single point, 6 runs (spin-polarised): from 35 s (20 atoms, 128 k-points, light settings) to 90 s (40 atoms, 64 k-points, light settings) on 16 vCPUs (AMD EPYC), summing to 5.4 min.", "r²SCAN relaxation (10 atoms, 144 k-points, spin-polarised, 5 steps): 27 s on 16 vCPUs (AMD EPYC).", "r²SCAN single point, 2 runs (20 atoms, spin-polarised, light settings): 42 s (81 k-points) and 57 s (98 k-points) on 16 vCPUs (AMD EPYC).", "r²SCAN single point with band energies (10 atoms, 392 k-points, bands at 100 k-points, spin-polarised): 50 s on 16 vCPUs (AMD EPYC).", "Together these used 2.6 vCPU-hours."]}}